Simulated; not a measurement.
{"material": "amorphous Al₃₉Ta₃₁Ti₃₀ oxide", "nominal_atomic_percent": {"Al": 13.18, "O": 66.22, "Ta": 10.47, "Ti": 10.14}, "how_its_cells_were_made": "The learned potential PET-MAD-S 1.6 cooled 6 melts of about 101 atoms (starting temperature 4000 to 4400 K) at 88 to 98 K/ps, with its pressure corrected to DFT's, to 45% of their starting temperature, and then to 300 K in a few ps. VASP, in r²SCAN+rVV10 without spin, then relaxed each glass's atoms and volume at 0 K. Springs kept the hot anions from pairing. So fast a quench leaves more disorder than a real glass has, and the composition may really crystallise or unmix.", "cell": "Number 3 of 6. One cell's values scatter about the glass's.", "atoms_in_the_cell": {"Al": 13, "O": 67, "Ta": 11, "Ti": 10}, "structure": {"method": "A learned potential's quench, last relaxed in r²SCAN+rVV10 by our DFT code.", "cubic_cell_side_angstrom": 10.698, "positions_angstrom": {"Al": [[0.1, 8.6, 4.13], [3.45, 4.56, 5.34], [2.19, 4.65, 0.74], [4.55, 10.26, 0.0], [2.9, 1.41, 1.46], [7.54, 9.87, 10.09], [8.64, 2.02, 0.24], [9.37, 5.49, 0.42], [0.42, 3.14, 2.04], [0.74, 6.62, 2.23], [3.34, 6.38, 7.5], [5.42, 8.67, 1.89], [1.94, 9.28, 1.22]], "O": [[9.08, 8.25, 3.83], [7.54, 1.64, 6.66], [0.67, 2.3, 3.56], [3.05, 0.59, 10.59], [1.85, 0.55, 5.61], [9.02, 3.79, 0.01], [0.09, 8.92, 8.51], [9.85, 3.85, 8.19], [1.6, 4.86, 9.78], [8.08, 9.76, 5.66], [7.24, 1.76, 1.33], [10.42, 10.47, 4.35], [8.17, 4.45, 4.66], [6.73, 6.85, 4.68], [3.4, 4.61, 7.27], [9.95, 1.93, 1.54], [6.15, 9.75, 0.52], [7.11, 8.08, 2.33], [5.25, 5.25, 5.66], [4.01, 4.62, 0.54], [0.64, 10.05, 0.15], [1.48, 4.5, 5.29], [0.45, 6.64, 3.98], [4.12, 4.77, 3.59], [0.95, 8.48, 2.51], [4.54, 1.34, 2.1], [6.13, 10.05, 3.29], [4.21, 7.79, 6.99], [4.88, 2.6, 7.92], [8.87, 0.4, 10.1], [9.74, 6.79, 1.58], [2.89, 2.77, 9.31], [5.25, 7.12, 0.76], [3.05, 6.4, 5.48], [8.48, 8.5, 10.59], [10.04, 6.22, 9.64], [10.07, 5.85, 6.33], [1.44, 2.67, 7.22], [6.92, 10.25, 8.44], [4.17, 9.51, 9.08], [7.62, 4.57, 7.34], [1.66, 7.76, 0.05], [5.74, 8.85, 5.63], [7.51, 2.41, 9.33], [0.31, 1.84, 9.74], [6.32, 7.77, 8.7], [4.8, 0.31, 7.19], [9.97, 2.59, 5.71], [7.67, 5.8, 10.35], [2.05, 2.96, 1.36], [4.61, 7.52, 3.27], [3.77, 9.29, 1.32], [5.23, 1.01, 9.73], [0.88, 8.45, 5.73], [5.94, 4.54, 9.3], [1.62, 6.69, 7.67], [6.05, 2.82, 3.93], [0.32, 4.81, 1.5], [9.31, 10.11, 1.96], [10.14, 0.26, 7.1], [8.08, 1.17, 3.91], [4.14, 6.14, 9.07], [2.43, 6.05, 1.9], [6.3, 5.24, 2.4], [1.92, 0.07, 8.21], [1.73, 0.26, 2.18], [3.29, 2.79, 5.08]], "Ta": [[0.73, 7.31, 9.23], [6.31, 1.28, 2.81], [5.4, 9.19, 7.65], [3.59, 1.05, 8.67], [7.28, 8.66, 4.28], [8.83, 0.8, 5.57], [0.86, 3.32, 8.83], [9.16, 4.25, 6.31], [6.36, 4.66, 4.18], [1.53, 2.39, 5.3], [4.41, 5.78, 2.03]], "Ti": [[8.79, 8.38, 1.63], [10.63, 10.67, 9.44], [4.84, 7.2, 5.15], [4.15, 4.16, 8.91], [6.39, 1.49, 8.14], [0.97, 10.09, 6.71], [5.9, 6.46, 9.84], [7.81, 4.25, 9.18], [1.05, 6.3, 5.62], [10.6, 0.47, 2.61]]}}, "density": {"method": "The volume that VASP's r²SCAN+rVV10 gave after the learned potential's quench.", "known_error": "It was 4% from the measured density (root mean square) in 45 oxide glasses and dense films.", "g_per_cm3": 5.28}, "thermal_conductivity": {"method": "Calculated by the harmonic theory of Allen and Feldman, in r²SCAN+rVV10 without spin, by our plane-wave PAW DFT code. That relaxed the cell's atoms again at its volume, to 0.003 eV/Å, and found its force constants by perturbation theory, at 500 eV and Γ. They were interpolated to 4×4×4 wavevectors, with the long-ranged forces of the Born charges. A mode's diffusivity sums its couplings to the others by the heat flux, and we gave that sum's delta function a Gaussian's standard deviation of 1.3 meV, which is four spacings of the lower half of the modes. The modes have Bose–Einstein statistics, and the structure is frozen at every temperature. Anharmonicity, the long free paths of sound waves, any electrons' heat and a film's interfaces are left out.", "known_error": "It usually reads low, and it failed its check on films. For about 55 bulk oxide glasses at room temperature, it gave a median 0.8 of the measured value, and 0.65 to 1.1 for eight in ten. About a quarter of those were measured as diffusivities, which we multiplied by our own heat capacities. For 19 oxide and nitride films the median was 0.8 too, but that range was 0.5 to 1.6, and it predicted the changes between one laboratory's films no better than assuming none. In–Zn and In–Ga–Zn oxides read 0.45 to 0.75, and no oxide of Hf or Zr could be checked. Other temperatures are nearly unchecked, and the cold values can be much lower still, as Si₃N₄'s was at 100 K.", "at_300_k_w_per_m_k": 0.93, "along_x_y_and_z_at_300_k_w_per_m_k": [0.907, 0.995, 0.888], "by_temperature_w_per_m_k": {"100 K": 0.394, "150 K": 0.589, "200 K": 0.739, "250 K": 0.849, "300 K": 0.93, "400 K": 1.04, "500 K": 1.1, "600 K": 1.13}}, "dielectric_response": {"method": "Perturbation theory in r²SCAN+rVV10 by our DFT code, on a shifted 2×2×2 mesh, with the ions' part from the harmonic modes at Γ. One soft mode can dominate that part in a cell.", "known_error": "These weren't themselves checked against measurements. In 356 oxide cells both constants were a median 2% above those of a method in VASP, whose static constant erred by about 25% against measured oxides. That one was 1.6 to 1.8 times too high for five of nine films with much La or Zr, and only 0.4 to 0.6 of the four highest measured constants, those of Nb₂O₅, SrTa₂O₆, LaLuO₃ and a bismuth borate.", "electronic_dielectric_constant": 4.08, "static_dielectric_constant": 17.3, "mean_born_charges_e": {"Al": 3.17, "O": -2.27, "Ta": 5.78, "Ti": 4.75}}, "run_times": ["r²SCAN+rVV10 relaxation, perturbation theory with a field and Allen–Feldman sums in our DFT code (101 atoms): 471 s on 16 vCPUs (AMD EPYC)."]}